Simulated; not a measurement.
{"formula": "ZnRh2O4", "space_group": "Fd-3m", "property": "point defect", "of": {"defect": "F on O's site"}, "method": {"name": "HSE06 supercell at one k-point, with the atoms held where r²SCAN left them after a search in PBEsol, and corrected for its size", "program": "VASP 6.6.1, with our DFT code for the band gap and the permittivities, and pydefect 0.10.1 for the correction"}, "notes": ["Charges from +1 to −1 were calculated, in a supercell of 84 atoms whose images lie 10.4 Å apart. There, at one mean-value k-point, away from Γ, VASP relaxed eleven defect structures with PBEsol, and then, with r²SCAN, the best at each charge that the defect held. A relaxation stops, often at its first step in the second functional, once it is predicted to gain under 4 meV more in the first or 8 meV in the second, and that gain is counted. One that runs out of steps may have up to 50 meV left. The size correction (after Kumagai and Oba) uses a static permittivity of 11.0.", "Only the nearest neighbours are listed, so longer bonds may be left out.", "In such a compound of Rh, HSE06's gap may be too wide as well as too narrow, and the levels' depths err with it.", "The remaining notes are on the crystal's structure and ground state.", "The gap of an oxide of Zn, Cd, In or tetravalent Sn in r²SCAN is often half the real one."], "caution": "Some of these results are doubtful; see the notes after them.", "structure": {"origin_choice": 2, "cell": {"a": 8.521}, "sites": [["Zn", "8a", 0.125, 0.125, 0.125], ["Rh", "16d", 0.5, 0.5, 0.5], ["O", "32e", 0.2599, 0.2599, 0.2599]], "relaxed_in": "r²SCAN", "starting_structure": "a measured one from the Crystallography Open Database"}, "values": {"host_band_gap_eV": 2.9, "stable_charges": [1, 0, -1], "transition_levels": [{"charges": "+1/0", "above_valence_band_eV": 2.26, "below_conduction_band_eV": 0.65}, {"charges": "0/-1", "above_valence_band_eV": 2.76, "below_conduction_band_eV": 0.15}]}, "ground_state": {"method": "r²SCAN", "program": "our DFT code", "energy_above_hull_meV_per_atom": 0, "magnetic_order": "none"}, "notes_on_the_results": {"notes": ["VASP then ran HSE06 on three of the defect's structures and on the perfect cell, with the atoms held. Those are the states that were stable in r²SCAN or might become so, and the hybrid hasn't tested any other charge. The valence-band top is the perfect cell's highest level, moved by r²SCAN's step from its k-point to the true top, and the gap of 2.9 eV is HSE06's by our DFT code.", "As the Fermi level rises through the gap, the defect's charge goes from +1 to 0, then −1. (+1/0) lies 2.26 eV above the valence-band top and 0.65 eV below the conduction-band bottom. (0/−1) lies 2.76 eV above the valence-band top and 0.15 eV below the conduction-band bottom.", "Counting from the valence-band top, the study from r²SCAN's energies, in the same gap, has (+1/0) at 2.03 eV; (0/−1) at 2.53 eV.", "At a charge of +1, it has 1 Zn at 2.07 Å and 3 Rh at 2.22 Å, where O had 1 Zn at 1.99 Å and 3 Rh at 2.05 Å, and lies 0.3 Å off the site. At a charge of 0, with one unpaired electron and 64% of the atoms' spin on two Rh, it has 1 Zn at 1.92 Å and 3 Rh at 2.30 to 2.41 Å, where O had 1 Zn at 1.99 Å and 3 Rh at 2.05 Å, and lies 0.5 Å off the site. At a charge of −1, it has 1 Zn at 1.85 Å and 2 Rh at 2.37 to 2.40 Å, where O had 1 Zn at 1.99 Å and 3 Rh at 2.05 Å (of which 1 Rh is now 2.83 Å away), and lies 0.9 Å off the site.", "At a charge of +1, HSE06 leaves a force of 0.9 eV/Å, net of any in the perfect cell, on an atom, so that state might gain up to some tenths of an eV by relaxing."], "on_the_method": {"known_error": "Twenty donors' levels were 0.13 eV from measured ones on average, but the eight deeper than 0.1 eV were 0.3 off and the worst 1.2."}}, "run_times": {"this_property": ["Our DFT code, r²SCAN single point (14 atoms, 4×4×4 k-mesh): 4 s on 4 vCPUs (AMD EPYC 9R14).", "Our DFT code, HSE06 single point with band energies (14 atoms, 5×5×5 k-mesh, bands at 3 k-points): 57 s on 16 vCPUs (AMD EPYC).", "Our DFT code, r²SCAN single point with band energies (14 atoms, 5×5×5 k-mesh, bands at 4 k-points): 7 s on 4 vCPUs (AMD EPYC).", "Our DFT code, r²SCAN DFPT Γ-point phonons, permittivity and Born charges with their ground state (14 atoms, 5×5×5 k-mesh, further k-points of its own for the field's response): 37 s on 16 vCPUs (AMD EPYC).", "pydefect, finite-size charge corrections, 12 runs: 2 to 4 s each on 4 vCPUs, summing to 35 s.", "Its runs, timed or not, include those on the perfect crystal, and the semilocal search for the defect's structures."]}}